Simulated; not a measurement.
{"fragment": "OOH", "formula": "HO2", "face": "Co(0001)", "about": "Part of a network of reactions for the thermal atomic layer deposition of Co on itself. The slab was cut from the crystal at rev-vdW-DF2's lattice (a = 2.478, c = 4.003 Å), and is 6.0 Å thick, with its lowest 50% of atoms held. It's a magnet in rev-vdW-DF2, with up to 1.7 μB on an atom, and the learned potentials that proposed its structures take no spin. In rev-vdW-DF2's tests of this slab with Cl, CO and an adatom, a finer k-mesh than the energies' moved an energy of adsorption by up to 0.02 eV (1.2%), a wider cell (where the site was the same) by 0.01 eV (0.7%), and more held layers by 0.02 eV (0.9%), where the percentages are of those energies' mean size. r²SCAN+rVV10 makes the clean slab a stronger magnet than rev-vdW-DF2 does (1.80 μB an atom against 1.67), and can stand apart on it: counted from CH₄ and H₂, it puts a C atom 0.67 eV higher, against at most 0.13 on the pure metals without spin.", "method": "Plane-wave PAW DFT. rev-vdW-DF2 made the structures and vibrations, from starts that learned potentials proposed, and r²SCAN+rVV10, optB88-vdW and RPBE are single points on those structures. optB88-vdW is close kin to rev-vdW-DF2, so their agreement shows little, and RPBE has no dispersion, so it binds large fragments too weakly. A star marks what is adsorbed. Each fragment is alone in its cell on a clean face, where a film that grows is crowded and rough. Energies are electronic, with no zero-point energy unless they say so. The slab is Co64, with its lowest 32 atoms held, in a cell of 0.85 nm² by 22.5 Å, with a dipole correction. Its k-mesh is 2×2 shifted for structures and 3×3 shifted for energies, which are extrapolated from a Gaussian smearing of 0.2 eV. Each energy had a search for lower electronic states. rev-vdW-DF2's also tested for a magnet, and the other methods have spin only where it found one. Free molecules and solids were relaxed in rev-vdW-DF2 too, in cells and meshes of their own, and each method has one cutoff for them and the slab. Atoms count as bonded within 1.22 times the sum of their covalent radii plus 0.1 Å, and hollows of different stacking aren't told apart. Wavenumbers are with the slab held still, so by the reduced mass the stretch of a bond to one of its atoms is too low, by up to about half where that atom is much the lighter.", "search": "The learned potential PET-MAD relaxed 40 starts, which were made by docking it at random sites. Another learned potential relaxed 96 more starts. DFT relaxed 3 of the proposed structures.", "known_errors": ["Against 9 binding energies of H, O and small molecules on Ru, Rh and Ir, derived from measurements, the mean absolute error was 0.33 eV (29% of the mean size) in rev-vdW-DF2, 0.49 (43%) in r²SCAN+rVV10, 0.33 (29%) in optB88-vdW and 0.29 (25%) in RPBE. In rev-vdW-DF2, all of them were too strong. RPBE's error is mostly that of NH₃ and two alkanes, which it binds too weakly or not at all. In rev-vdW-DF2, 7 differences between them of over 0.2 eV (0.61 on average) were 25% off, and 100% had the right sign. So rev-vdW-DF2 missed our pass mark (0.2 eV and 25%, with differences under 50% off and 85% right in sign). Trends between faces are barely tested. No measured case had a halogen, a precursor or a large ligand, or was on Mo or a compound.", "A random 75 early fragments were searched again, about three times as hard and from another seed. In rev-vdW-DF2 that found a state over 0.1 eV lower (3% of a mean formation energy) in 6 of them, by at most 0.8 eV. The larger ones among them had had about 50 to 65 starts on PET-MAD, where later ones have 112."], "first_starts_that_became_something_else_on_PET-MAD": {"OH* + O*": 40}, "outcome": "No minimum was found in which it stays whole. In rev-vdW-DF2 the lowest of its starts relaxed to OH* + O*.", "run_times": ["a search for a fragment's poses with the learned potential PET-MAD (67 atoms): 227 s on 16 vCPUs (Intel Xeon).", "relaxations with a learned potential, and not DFT (67 atoms): 11 s on one shared H100.", "rev-vdW-DF2 relaxation of a slab, 4 runs (64 to 67 atoms): 82 to 1,383 s each on 16 vCPUs (Intel Xeon).", "rev-vdW-DF2 single point on a slab, with a search for lower electronic states, 2 runs (64 atoms): 138 to 294 s each on 16 vCPUs (Intel Xeon).", "r²SCAN+rVV10 single point on a slab, with a search for lower electronic states (64 atoms): 241 s on 16 vCPUs (AMD EPYC).", "optB88-vdW single point on a slab, with a search for lower electronic states (64 atoms): 277 s on 16 vCPUs (Intel Xeon).", "RPBE single point on a slab, with a search for lower electronic states (64 atoms): 124 s on 16 vCPUs (AMD EPYC)."]}